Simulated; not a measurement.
{"formula": "Pd8GaAl2", "space_group": "C2/m", "property": "electric field gradients and quadrupole couplings", "method": {"name": "r²SCAN", "program": "our DFT code", "known_error": "In our tests on 74 crystals, 83 quadrupole couplings of various elements lay typically 10% from the measured ones, and within 25% four times in five, though small ones can be far off."}, "notes": ["The gradients are for atoms at rest. Vzz is the tensor's principal value of largest size. A coupling is the size of eQVzz/h, for the isotope's tabulated quadrupole moment Q (Stone, IAEA, INDC(NDS)-0833, 2021). A site's number counts its element's sites in the structure's order."], "caution": "Some of these results are doubtful; see the notes after them.", "structure": {"cell": {"a": 13.607, "b": 4.095, "c": 6.057, "beta": 107.49}, "sites": [["Pd", "4i", 0.1019, 0, 0.4641], ["Pd", "4i", 0.1727, 0, 0.9361], ["Pd", "4i", 0.3351, 0, 0.7658], ["Pd", "4i", 0.4642, 0, 0.2532], ["Ga", "2a", 0, 0, 0], ["Al", "4i", 0.2904, 0, 0.336]], "relaxed_in": "r²SCAN", "starting_structure": "a calculated one from the Alexandria database"}, "values": {"sites": {"Pd1": {"Vzz_1e21_V_per_m2": 2.21, "asymmetry": 0.03, "isotope": "105Pd", "quadrupole_coupling_size_MHz": 35.3, "highest_NQR_line_MHz": 10.6}, "Pd2": {"Vzz_1e21_V_per_m2": -2.11, "asymmetry": 0.49, "isotope": "105Pd", "quadrupole_coupling_size_MHz": 33.7, "highest_NQR_line_MHz": 9.69}, "Pd3": {"Vzz_1e21_V_per_m2": 4.69, "asymmetry": 0.79, "isotope": "105Pd", "quadrupole_coupling_size_MHz": 74.8, "highest_NQR_line_MHz": 20.5}, "Pd4": {"Vzz_1e21_V_per_m2": 4.42, "asymmetry": 0.35, "isotope": "105Pd", "quadrupole_coupling_size_MHz": 70.6, "highest_NQR_line_MHz": 20.7}, "Ga": {"Vzz_1e21_V_per_m2": -5.16, "asymmetry": 0.03, "isotope": "69Ga", "quadrupole_coupling_size_MHz": 21.3, "highest_NQR_line_MHz": 10.7}, "Al": {"Vzz_1e21_V_per_m2": -1.17, "asymmetry": 0.81, "Vzz_axis": "towards a neighbouring Pd", "isotope": "27Al", "quadrupole_coupling_size_MHz": 4.16, "highest_NQR_line_MHz": 1.14}}}, "ground_state": {"method": "r²SCAN", "program": "our DFT code", "energy_above_hull_meV_per_atom": 33, "magnetic_order": "none"}, "notes_on_the_results": {"notes": ["By Löwdin's projections, Al's p orbital along the axis of Vzz holds 0.72 electrons, and the two across it 0.69 each on average. These counts move charge from anions to cations, so they compare only between sites with like neighbours, and to about 0.03 electron. In our tests an imbalance of under 0.2 electron followed the gradient poorly.", "The gradient at Pd1, Pd2, Pd3 and Pd4 is what is left of large parts that cancel. In our repeats of gradients over 0.3 × 10²¹ V/m² that passed our other checks, our DFT code's and VASP's sizes differed by over a quarter at 3 of 36 sites of Pd and 12 of 55 of Pt.", "At Pd1, Pd2, Pd3, Pd4 and Ga, a coarser mesh of k-points may change the gradient by up to a quarter, or by 0.04 × 10²¹ V/m² where it is small.", "Where the asymmetry is near 1, Vzz's sign and axis say little."]}, "run_times": {"this_property": ["Our DFT code, r²SCAN single point with electric field gradients, 2 runs (11 atoms): 8 s (576 k-points) and 22 s (1,280 k-points) on 16 vCPUs (AMD EPYC).", "Our DFT code, r²SCAN single point (11 atoms, 576 k-points): 19 s on 16 vCPUs (AMD EPYC).", "Together these used 13 vCPU-minutes."]}}